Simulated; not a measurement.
{"formula": "La2Pt2SbP", "space_group": "P3m1", "property": "optical response and colour of a metal", "method": {"name": "r²SCAN", "program": "dft", "known_error": "In our tests on 21 metals, its reflectance near 633 nm missed the measured one by 4 percentage points in the median, but by 19 to 28 in copper, TiN and AuAl₂, and in an earlier test by 38 in VN."}, "notes": ["The spectrum is that of independent particles, without local fields or spin–orbit coupling. The free electrons' damping isn't calculated, but taken as 0.1 eV. The transitions between bands are smeared by 0.1 eV, and their lifetimes, which would smooth peaks and dips, are left out.", "A reflectance is a flat surface's at normal incidence, and the colour is that of its mirror reflection in daylight. They and ε are means over polarisations. The film is free-standing and has that mean ε, and the sunlight is AM1.5G. The sphere is far smaller than the wavelength, and a value for a range is a mean over photon energy. The dip is the lowest clear local minimum from 390 to 750 nm, and its place is only rough.", "r²SCAN misplaces the f levels of La, so the transitions from or to them are unreliable.", "The lowest plasmon is taken as the first energy at which ε₁ rises through zero with an ε₂ under 2, or under 5 if that zero is sharp. The strongest peak of energy loss can lie far higher. Over 8 eV ε₁ often grazes zero, so the plasmon can be many eV wide, and another zero could have counted. Its energy hasn't been tested against measurement."], "structure": {"cell": {"a": 4.413, "c": 8.375}, "sites": [["La", "1a", 0, 0, 0], ["La", "1a", 0, 0, 0.4688], ["Pt", "1b", "1/3", "2/3", 0.23], ["Pt", "1c", "2/3", "1/3", 0.7107], ["Sb", "1b", "1/3", "2/3", 0.7447], ["P", "1c", "2/3", "1/3", 0.2297]], "relaxed_in": "r²SCAN", "starting_structure": "a calculated one from the Open Quantum Materials Database"}, "values": {"unscreened_plasma_energy_of_free_electrons_eV": 2.39, "least_unscreened_plasma_energy_over_polarisations_eV": 1.19, "polarisation_of_plasmon_and_onset": "across c", "lowest_plasmon_eV": 13.43, "interband_onset_eV": null, "reflectance_percent": {"450 nm": 40, "550 nm": 40, "633 nm": 42, "650 nm": 42}, "permittivity_at_633_nm": {"ε1": 6.6, "ε2": 13}, "dip_in_reflectance": {"wavelength_nm": 490, "reflectance_percent": 38}, "interband_ε2": {"0.5 eV": 26, "0.75 eV": 14, "1 eV": 15, "1.25 eV": 21, "1.5 eV": 19, "2 eV": 13, "3 eV": 12, "5 eV": 7.3}, "colour_CIELAB": {"L*": 70, "a*": 3, "b*": 1, "C*": 3}, "sunlight_absorbed_by_an_opaque_piece_percent": 55, "daylight_through_a_10_nm_film_percent": 34, "width_of_hyperbolic_range_eV": 0.0, "absorption_of_a_small_sphere_in_water_um2_per_um3": {"400 to 700 nm": 13, "700 to 1350 nm": 5.4}, "mean_interband_ε2_from_800_to_2500_nm": 18}, "ground_state": {"method": "r²SCAN", "program": "dft", "energy_above_hull_meV_per_atom": 57, "magnetic_order": "none"}, "notes_on_the_results": {"notes": ["The free electrons' plasma energy is 2.39 eV (2.8 across c and 1.2 along c). The plasmon is given for light polarised across c, where the crystal conducts best. That polarisation's ε₁ first rises through zero at 0.41 eV, but with an ε₂ of 43 that is too damped to count as a plasmon. The lowest zero that is sharp, or has little loss, is the plasmon at 13.43 eV.", "Up to 8 eV, the mean ε₂ of the transitions between bands has local peaks of 26 at 0.5 eV, 23 at 1.4 eV and 14 at 3.5 eV. For light polarised across c, the ε₂ of the transitions between bands is already over 1 at 0.3 eV, the lowest energy that is looked at, so no onset is given. A clear window, in which it stays under 1 just above the plasmon, is looked for only where the plasmon lies under 5 eV.", "The absorption of a small sphere of it in water has no strong, clear peak between 0.5 and 5 eV, but rises to 53 μm² per μm³ by 5 eV. The sphere's plasmon needs ε₁ near −3.5 and a small ε₂.", "From 5.75 eV to 7.54 eV, ε₁ is negative for one polarisation and positive for another, and that is the widest of several such stretches. But to count as hyperbolic it has to be larger in size than ε₂ in both, and no such range is 0.05 eV wide. Within that stretch it comes nearest at 6.96 eV, where ε is −1.6 + 6.8i across c and 1.1 + 6.1i along c."]}, "run_times": {"this_property": ["r²SCAN single point with independent-particle optics (6 atoms, 576 k-points, 114 bands, k·p interpolation between the k-points): 77 s on 4 vCPUs (AMD EPYC)."]}}